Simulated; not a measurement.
{"formula": "FeNi3", "space_group": "Pm-3m", "property": "dilute substitutional solute", "of": {"solute": "Mg"}, "method": {"name": "r²SCAN supercell, relaxed in a fixed cell and corrected for its strain", "program": "dft", "known_error": "In pure non-magnetic metals, plain r²SCAN missed 22 measured heats of solution by 0.13 eV on average and up to 0.5, 32 changes of volume by 0.6 Å³ and up to 3.8, with transition metals' the worst, and 18 bindings with a vacancy by 0.07 eV and up to 0.2, and all three heats at saturation were 0.3 to 0.7 eV too high; no compound was checked; no magnet was checked in this functional."}, "notes": ["One atom of Mg took the place of one of Fe or Ni in a ferromagnetic supercell of 64 atoms that repeats every 9.9 Å, and the atoms were relaxed in the fixed cell. Each of two unlike sites was calculated.", "No site between the atoms was calculated. Each relaxation kept its starting symmetry, so a lower form with less would have been missed. Zero-point motion and the entropy of vibrations are left out.", "The remaining notes are on the crystal's structure and ground state.", "r²SCAN can give a metal moments that are too large, or that the real one lacks, and can choose the wrong order."], "structure": {"cell": {"a": 3.514}, "sites": [["Fe", "1a", 0, 0, 0], ["Ni", "3c", 0, 0.5, 0.5]], "relaxed_in": "r²SCAN", "starting_structure": "a measured one from the Crystallography Open Database"}, "values": {"replaces": "Fe", "heat_of_solution_from_its_element_eV": -0.3, "chemical_potential_of_the_replaced_atom_for_that_heat_from_its_element_eV": -0.51, "heat_of_solution_at_saturation_eV": 0.19, "change_of_volume_Å3_per_solute_atom": 3.0}, "ground_state": {"method": "r²SCAN", "program": "dft", "energy_above_hull_meV_per_atom": 0, "magnetic_order": "ferromagnetic"}, "notes_on_the_results": {"notes": ["Its heat of solution on Fe is −0.30 eV, counted from hcp Mg (space group P6_3/mmc), so dissolving it gives off heat. That is for the growth of the host that favours the solute most, with a chemical potential, counted from the element at 0 K, of −0.51 eV for Fe, in equilibrium with solid FeNi₈ from Alexandria. It would be 0.68 eV on Ni, in the growth that favours each. At saturation the heat on Fe is 0.19 eV, with chemical potentials, counted from the elements at 0 K, of −0.49 eV for Mg and −0.51 eV for Fe, in equilibrium with solid FeNi₈ from Alexandria and solid MgNi₂ from the Materials Project. The higher that is, the less dissolves.", "Relaxing moves the nearest atoms: 12 Ni by 0.05 Å outwards on average. By the cell's stress and the host's bulk modulus, each atom of Mg would swell the crystal by 3.0 Å³, or 28% of a mean atom's volume. The Mg has next to no moment. It changes the crystal's net moment by −4.12 μB."]}, "run_times": {"this_property": ["Choice of a supercell: 2 s on 16 vCPUs (Intel Xeon).", "r²SCAN single point, 3 runs (4 atoms, 3,456 k-points, spin-polarised): 9 to 12 s each on 4 vCPUs (AMD EPYC), summing to 31 s.", "r²SCAN single point, 2 runs (64 atoms, 6×6×6 k-mesh, spin-polarised): 1.8 to 3.2 min each on 16 vCPUs (AMD EPYC).", "r²SCAN relaxation in a fixed cell, 4 runs (64 atoms, 3×3×3 k-mesh, spin-polarised, 4 steps): 38 to 85 s each on 16 vCPUs (AMD EPYC), summing to 3.8 min.", "Together these used 2.4 vCPU-hours.", "Its runs, timed or not, include those on the perfect crystal, but not any shared ones behind its elements' energies and its competing phases."]}}